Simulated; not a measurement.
{"formula": "Rh8SnSb2", "space_group": "Immm", "property": "orbital make-up of the electronic states", "method": {"name": "r²SCAN, with Löwdin's projections of the states", "program": "our DFT code", "known_error": "In our tests on 61 crystals, our DFT code and VASP agreed within 0.05 eV on a centre and 1 point on a share nine times in ten, but another choice of orbitals often changes a share by 10 to 60% of itself, and typically moves a centre by 0.1 eV, or by 0.3 for an early metal's d and 0.7 for a metal's p."}, "notes": ["Our DFT code projects the states on free atoms' orbitals, made orthogonal by Löwdin's method, and our own script averages over energy, so counts and shares are approximate.", "A shell's centre is the mean energy of the middle 80% of its filled states, over all its element's atoms, and its marks are the means around their 10% and 90% points. Its count includes its share of the bonds, so a formally empty shell has one too.", "Energies are from the Fermi level, and states are counted down to −12 eV, or −17 for Sn 5s, Sn 5p, Sb 5s and Sb 5p. A shell may have gaps between its marks, so its centre is a mean and needn't be a level. Weight in a distant band can pull a mark far out, and the centre too.", "Densities of states are of both spins, and are converged to about 5%, except beside narrow peaks and in dips. Those at the Fermi level are averaged over about 0.1 eV, so beside a steep edge they take in its tail.", "The rest of the states lies in shells that aren't named, such as most elements' outer s, or in no orbital, as between the atoms. Most metals' empty p shells aren't projected on, so their neighbours' counts and shares take in part of that weight.", "These states are calculated without spin–orbit coupling, which would split Sb 5p and Sn 5p."], "structure": {"cell": {"a": 3.979, "b": 7.356, "c": 12.073}, "sites": [["Rh", "4g", 0, 0.2479, 0], ["Rh", "4i", 0, 0, 0.167], ["Rh", "8l", 0, 0.2507, 0.3299], ["Sn", "2b", 0, 0.5, 0.5], ["Sb", "4j", 0.5, 0, 0.3417]], "relaxed_in": "r²SCAN", "starting_structure": "a calculated one from the Alexandria database"}, "values": {"filled_shells": {"Rh 4d": {"electrons_per_atom": 8.4, "centre_eV": -2.56, "lower_mark_eV": -5.0, "upper_mark_eV": -0.7}, "Sn 5s": {"electrons_per_atom": 1.3, "centre_eV": -8.58, "lower_mark_eV": -9.4, "upper_mark_eV": -2.8}, "Sn 5p": {"electrons_per_atom": 2.6, "centre_eV": -4.3, "lower_mark_eV": -6.1, "upper_mark_eV": -1.6}, "Sb 5s": {"electrons_per_atom": 1.5, "centre_eV": -10.43, "lower_mark_eV": -11.3, "upper_mark_eV": -4.7}, "Sb 5p": {"electrons_per_atom": 3.2, "centre_eV": -4.49, "lower_mark_eV": -6.1, "upper_mark_eV": -1.2}}, "states_at_the_fermi_level_per_eV_per_atom": 0.54, "mean_states_per_eV_per_atom_in_ranges_from_the_fermi_level": {"−1.5 to 0 eV": 1.4, "−0.3 to 0 eV": 0.62, "0 to 0.3 eV": 0.78, "0 to 1.5 eV": 0.53}, "shares_at_the_fermi_level_percent": {"Rh 4d": 84, "Sb 5p": 7, "Sn 5p": 2, "Sn 5s": 1, "Sb 5s": 1, "the rest": 5}, "states_at_the_fermi_level_per_eV_per_atom_of_its_element": {"Rh 4d": 0.63, "Sn 5s": 0.038, "Sn 5p": 0.14, "Sb 5s": 0.016, "Sb 5p": 0.21}}, "ground_state": {"method": "r²SCAN", "program": "our DFT code", "energy_above_hull_meV_per_atom": 51, "magnetic_order": "none"}, "notes_on_the_results": {"notes": ["Within 1.5 eV of the Fermi level the density of states, per eV and atom and averaged over about 0.1 eV, is highest (2.01) at the lower end of that range. Within 1.5 eV of the Fermi level it is lowest (0.34) at +1.00 eV."]}, "run_times": {"this_property": ["Our DFT code, r²SCAN single point with density of states (11 atoms, 9×9×9 k-mesh, 17×17×17 k-mesh for the density of states): 2.3 min on 16 vCPUs (Intel Xeon)."]}}